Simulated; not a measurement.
{"formula": "C3HO6Tb", "space_group": "Pnma", "property": "electronic permittivity and Born charges", "method": {"name": "HSE06 perturbation theory, with the ions held, on the structure from r²SCAN+rVV10", "program": "our DFT code", "known_error": "In our tests of HSE06 on 19 crystals without moments, the electronic permittivity was typically 2% from the measured one, and at worst 35% too low, but no tested crystal was molecular or hydrogen-bonded or had 4f in the core."}, "notes": ["The indices and the reflectance, at normal incidence, hold well below the gap and above the vibrations, and the polarisability is by Clausius and Mossotti's relation. A single permittivity is a mean over directions, and the single index and the reflectance follow from the mean electronic permittivity. The principal indices are listed lowest first, and the birefringence is their spread.", "Tensors have x along a and y in the plane of a and b, and a Born tensor is that of the atom at its site's listed position, with a row for each direction of the field. An element's sites are numbered in the structure's order.", "The structure's stability wasn't tested in HSE06.", "The remaining notes are on the crystal's structure and ground state.", "Tb is calculated as trivalent, with its 4f electrons held in the core, so their moment and levels are left out. Its PAW file is pslibrary's, regenerated with an added f projector that was set by agreement with VASP.", "Tb's filled 4f level can really lie above the anions' bands, and narrow the gap greatly.", "The gap in r²SCAN+rVV10 is usually too narrow, unless a real 4f level lies inside it."], "values": {"electronic_permittivity": 2.8, "refractive_index": 1.67, "principal_refractive_indices": [1.649, 1.674, 1.692], "birefringence": 0.043, "reflectance_below_the_gap": 0.063, "electronic_polarisability_Å3_per_formula_unit": 10.7, "electronic_permittivity_tensor": [[2.72, 0, 0], [0, 2.86, 0], [0, 0, 2.8]], "born_charges_e": [{"site": "Tb", "mean": 4.07, "tensor": [[3.75, 0, 0.36], [0, 4.36, 0], [0.35, 0, 4.1]]}, {"site": "H", "mean": 0.19, "tensor": [[0.32, 0, 0.05], [0, 0.17, 0], [0.11, 0, 0.07]]}, {"site": "C1", "mean": 1.6, "tensor": [[0.95, 0, 0.14], [0, 0.35, 0], [0.15, 0, 3.51]]}, {"site": "C2", "mean": 1.63, "tensor": [[1.4, -0.4, 0.04], [-0.92, 2.49, -1.01], [0.21, -0.85, 0.99]]}, {"site": "O1", "mean": -1.64, "tensor": [[-1.58, 0, -0.25], [0, -0.63, 0], [-0.9, 0, -2.71]]}, {"site": "O2", "mean": -1.49, "tensor": [[-1.04, 0, 0.02], [0, -0.69, 0], [0.51, 0, -2.73]]}, {"site": "O3", "mean": -1.66, "tensor": [[-1.28, 0.16, 0.14], [0.1, -2.4, 1.0], [0.23, 0.83, -1.3]]}, {"site": "O4", "mean": -1.33, "tensor": [[-1.32, -0.35, -0.05], [-0.88, -1.86, -0.47], [-0.27, -0.46, -0.8]]}]}, "structure": {"cell": {"a": 6.984, "b": 10.495, "c": 6.546}, "sites": [["Tb", "4c", 0.2017, 0.25, 0.1334], ["H", "4c", 0.2837, 0.25, 0.6192], ["C", "4c", 0.1281, 0.25, 0.6297], ["C", "8d", 0.0958, 0.5211, 0.9516], ["O", "4c", 0.0348, 0.25, 0.4629], ["O", "4c", 0.0543, 0.25, 0.8029], ["O", "8d", 0.0877, 0.6238, 0.8506], ["O", "8d", 0.24, 0.0456, 0.9794]], "relaxed_in": "r²SCAN+rVV10", "starting_structure": "a measured one from the Crystallography Open Database"}, "ground_state": {"method": "r²SCAN+rVV10", "program": "our DFT code", "energy_above_hull_meV_per_atom": 73, "magnetic_order_without_4f_moments": "none"}, "run_times": {"this_property": ["Our DFT code, HSE06 single point (44 atoms, 8 k-points): 88 s on 16 vCPUs (Intel Xeon).", "Our DFT code, HSE06 DFPT permittivity and Born charges with their ground state (44 atoms, 8 k-points): 11 min on 16 vCPUs (Intel Xeon).", "Together these used 3.4 vCPU-hours."]}}